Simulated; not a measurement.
{"formula": "CaLaV2O6", "space_group": "Pm", "property": "relaxed structure and formation energy", "method": {"name": "r²SCAN+U (U = 1 eV on V)", "program": "dft", "known_error": "On oxides and halides with a U in our tests, it missed measured formation enthalpies by 0.03 eV per atom and volumes by 1% on average. Its competing phases and elements may have used any of our builds. Put on one zero, their energies agreed within 0.13 meV per atom in nine of ten, but about one magnetic run in fifty ended in another state."}, "notes": ["A learned potential took the relaxation's first steps, and DFT finished it. No distortion of lower symmetry was looked for, except any that an order of spins or orbitals brings, so the crystal may be unstable against one.", "The hull is built from a list of measured and predicted phases of these elements, in the same method. Most of those were relaxed by a learned potential and then loosely by DFT, which in a few left the potential's cell as it was.", "The energies of the metals with a U, and of O₂, F₂ and Cl₂, each have a shift that is fitted to measured formation enthalpies.", "A label such as Ca1 counts that element's sites, in the structure's order.", "The formation energy is relative to fcc Ca, double hcp La, V's fitted energy and O₂'s fitted energy.", "Our list of phases has no other structure of this formula, so none was compared.", "In our tests on oxides, the gap in r²SCAN with a U missed measured ones by 0.5 eV on average, and was about as often too wide as too narrow.", "r²SCAN+U can choose the wrong magnetic order, or give one to a crystal that really has none.", "With a U, an order of the d orbitals can distort a crystal far more than it really does."], "caution": "Some of these results are doubtful; see the notes after them.", "structure": {"cell": {"a": 5.438, "b": 7.734, "c": 5.446, "beta": 90.43}, "sites": [["Ca", "1a", 0, 0, 0], ["Ca", "1b", 0.498, 0.5, 0.5732], ["La", "1a", 0.4873, 0, 0.5085], ["La", "1b", 0.9886, 0.5, 0.0593], ["V", "2c", 0.4921, 0.2495, 0.035], ["V", "2c", 0.9913, 0.2503, 0.5349], ["O", "1a", 0.5691, 0, 0.0466], ["O", "1a", 0.9292, 0, 0.5543], ["O", "1b", 0.0637, 0.5, 0.5223], ["O", "1b", 0.4251, 0.5, 0.0178], ["O", "2c", 0.2042, 0.2101, 0.2514], ["O", "2c", 0.2816, 0.2179, 0.7659], ["O", "2c", 0.6928, 0.2865, 0.3103], ["O", "2c", 0.7715, 0.2851, 0.8138]], "relaxed_in": "r²SCAN+U (U = 1 eV on V)", "before_relaxation": {"source": "a guess, made by putting other elements into another crystal's structure, and relaxing or resizing it with learned potentials", "space_group": "Pmn2_1", "cell": {"a": 7.655, "b": 5.513, "c": 5.422}, "sites": [["Ca", "2a", 0, 0.2088, 0], ["La", "2a", 0, 0.7194, 0.4859], ["V", "4b", 0.2492, 0.2497, 0.4918], ["O", "2a", 0, 0.2628, 0.564], ["O", "2a", 0, 0.7667, 0.9295], ["O", "4b", 0.2125, 0.4598, 0.2066], ["O", "4b", 0.2168, 0.9646, 0.2729]]}}, "values": {"formation_energy_eV_per_atom": -3.116, "energy_above_hull_meV_per_atom": 0, "band_gap_eV": 0.44, "gap_is_direct": false, "least_direct_gap_eV": 0.7, "density_g_per_cm3": 5.46, "volume_Å3_per_atom": 11.45, "magnetic_order": "antiferromagnetic", "kind_of_order_is_decided_in_this_method": true, "net_moment_μB_per_formula_unit": 0.0, "dimensions_of_bonding": 3, "is_polar": true, "nearest_neighbours_Å": {"V–O": 1.87, "Ca–O": 2.36, "La–O": 2.39}, "neighbours": {"Ca1": "10 O at 2.36 to 3.10 Å [2 more O at 3.26 Å]", "Ca2": "10 O (8 at 2.38 to 2.70 and 2 at 3.05 to 3.09 Å) [2 more O at 3.26 Å]", "La1": "10 O at 2.41 to 3.05 Å [2 more O at 3.16 Å]", "La2": "9 O at 2.39 to 2.96 Å [3 more O at 3.07 to 3.14 Å]", "V1": "6 O at 1.87 to 1.99 Å [VO₆ octahedron]", "V2": "6 O at 1.96 to 2.04 Å [VO₆ octahedron]", "O1 and O3": "2 V at 1.97 to 1.98 Å (155 to 157° apart), 1 Ca at 2.36 to 2.38 Å and 2 La (1 at 2.55 to 2.56 and 1 at 2.96 Å)", "O2 and O4": "2 V at 1.97 Å (158 to 159° apart), 1 La at 2.39 to 2.41 Å and 2 Ca (1 at 2.45 to 2.46 and 1 at 3.05 Å)", "O5 and O7": "2 V at 1.87 to 2.04 Å (156° apart), 1 Ca at 2.39 to 2.43 Å and 2 La at 2.63 to 2.73 Å", "O6 and O8": "2 V at 1.87 to 2.03 Å (159 to 160° apart), 1 La at 2.43 to 2.47 Å and 2 Ca at 2.58 to 2.72 Å"}, "shortest_distances_of_other_pairs_Å": {"Ca–V": 3.17, "La–V": 3.22, "Ca–La": 3.74, "V–V": 3.83}, "lowest_mixture_of_other_formulas": [{"formula": "Ca3LaV4O12", "space_group": "P1", "share_of_atoms": 0.667, "formation_energy_eV_per_atom": -3.035, "structure_is_by_analogy": true}, {"formula": "LaVO3", "space_group": "Pnma", "share_of_atoms": 0.333, "formation_energy_eV_per_atom": -3.264}], "energy_above_that_mixture_meV_per_atom": -5}, "notes_on_the_results": {"notes": ["The crystal's structure is within 0.1 Å of space group Pmn2_1.", "The crystal's relaxation began in space group Pmn2_1 with 20 atoms in the primitive cell, and didn't keep that symmetry.", "Through its 10 O, each Ca shares faces with 2 La and 4 V, edges with 4 La and 4 V, and corners with 8 Ca. Through its 10 O, La1 shares faces with 2 Ca and 4 V, edges with 4 Ca and 4 V, and corners with 8 La. Through its 9 O, La2 shares faces with 2 Ca and 2 V, edges with 4 Ca and 6 V, and corners with 6 La. Through its 6 O, V1 shares faces with 2 Ca and 1 La, edges with 2 Ca and 3 La, and corners with 6 V (V–O–V 155 to 160°). Through its 6 O, V2 shares faces with 2 Ca and 2 La, edges with 2 Ca and 2 La, and corners with 6 V (V–O–V 156 to 160°).", "Occupations of the d shells' natural orbitals, out of 1 for each spin, with U = 1 eV on V: V2, majority 0.91 × 2, 0.29, 0.23, 0.19 and minority 0.24, 0.21, 0.13, 0.10, 0.09; V1, majority 0.97, 0.35, 0.33, 0.28, 0.27 and minority 0.30, 0.27, 0.18, 0.16, 0.13.", "The electrons with a U may settle in several states, and this is the lowest that a search found in this cell. The orbitals with a U have less symmetry than the starting structure, and the atoms were free to follow.", "The band gap is indirect, from the zone-boundary point k = (0.5, 0.5, −0.5) to the zone-boundary point k = (0.5, 0.5, 0). The least direct gap lies at the zone-boundary point k = (0.5, 0, −0.5). Here k is in the reciprocal axes of the conventional cell."]}, "run_times": {"relaxation_and_ground_state": ["The learned potential PET-OMat, first guess at the structure, which DFT may not use (20 atoms): 14 s on 4 vCPUs (AMD EPYC).", "r²SCAN+U single point, 6 runs (20 atoms): from 19 s (108 k-points, light settings) to 37 s (36 k-points, spin-polarised) on 4 vCPUs (AMD EPYC), summing to 2.9 min.", "r²SCAN+U single point, 66 runs (spin-polarised): from 12 s (20 atoms, 144 k-points, light settings) to 1.7 min (40 atoms, 54 k-points, light settings) on 16 vCPUs, summing to 38 min.", "r²SCAN+U search for the lowest filling of the orbitals, 2 runs (20 atoms, spin-polarised, light settings): 6.2 min (18 k-points) and 8.3 min (12 k-points) on 4 vCPUs (AMD EPYC).", "r²SCAN+U search for the lowest filling of the orbitals (40 atoms, 8 k-points, spin-polarised, light settings): 28 s on 16 vCPUs (AMD EPYC).", "r²SCAN+U relaxation, 13 runs (spin-polarised): from 37 s (20 atoms, 180 k-points, 2 steps) to 4.7 min (40 atoms, 48 k-points, 10 steps) on 16 vCPUs (AMD EPYC), summing to 26 min.", "r²SCAN+U single point with band energies, 3 runs (20 atoms, 180 k-points, spin-polarised): from 43 s (bands at 15 k-points) to 1.9 min (bands at 297 k-points) on 16 vCPUs (AMD EPYC), summing to 3.6 min.", "Together these used 19 vCPU-hours."]}}